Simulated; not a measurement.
{"formula": "SiI4", "space_group": "Pa-3", "property": "a structure, formation energy and energy above competing phases from up to four learned potentials", "method": {"name": "a look by learned potentials, starting from the crystal as relaxed in r²SCAN+rVV10", "program": "UPET 0.3.1; MACE 0.3.16; ASE 3.30", "run_in": "the learned potential PET-MAD", "as_run": ["Learned potentials relaxed the crystal again, with its symmetry kept, so the structure and all values here come from their relaxations and not from DFT's. They give no moments and no gap. This is PET-MAD's structure."], "in_general": "Up to four learned potentials, and not DFT, relax the crystal, its elements and its likeliest competing phases: PET-MAD 1.6 and PET-OMATPES, which learned r²SCAN, and PET-OMat and MACE-MPA-0, which learned PBE. The first that suits it gives the values. None has dispersion or tells magnetic orders apart. For nine in ten dense, nonmagnetic crystals, volume was within 1% of r²SCAN's, and energy above competing phases within 25 meV per atom. ASE relaxes each structure, and our own scripts compare their energies. A gas is taken as a solid, with a fixed correction to r²SCAN's gas in the potentials that learned that functional.", "caveats": ["This crystal's bonds form no network in three dimensions. If its parts are held together only weakly, the volume can be far off, since the energy then changes little with the gaps between them and no potential has dispersion."]}, "notes": ["potential | learned from | space group | volume (Å³ per atom) | formation energy (eV per atom) | height above the lowest mixture (meV per atom) | height above the formula's lowest other listed structure (meV per atom)", "Fixed settings of the potentials' relaxations of a crystal and its competing phases, unless a run says otherwise: BFGS moves the atoms and the cell together, in steps of up to 0.15 Å, until the forces are under 0.003 eV/Å or ten energies in a row lie within 0.04 meV per atom. It stops after 300 steps, or fewer in a cell of over 20 atoms, and has then settled only if its energy moved by under 2 meV per atom in the last fifth of those steps."], "structure": {"cell": {"a": 11.85}, "sites": [["Si", "8c", 0.1298, 0.1298, 0.1298], ["I", "8c", 0.2485, 0.2485, 0.2485], ["I", "24d", 0.006, 0.2494, 0.0159]], "relaxed_in": "r²SCAN+rVV10", "starting_structure": "a measured one from the Crystallography Open Database"}, "values": {"volume_in_a_learned_potential_at_its_own_relaxed_structure_in_Å³_per_atom": 44.82, "formation_energy_in_a_learned_potential_at_its_own_relaxed_structures_in_eV_per_atom": -0.433, "energy_above_competing_phases_in_a_learned_potential_at_its_own_relaxed_structures_in_meV_per_atom": -90}, "notes_on_the_results": {"notes": ["Learned potentials relaxed the crystal again, with its symmetry kept, so the structure and all values here come from their relaxations and not from DFT's. They give no moments and no gap. This is PET-MAD's structure.", "Relaxed SiI₄: space group Pa-3, 40 atoms in the primitive cell, 44.82 Å³ per atom, 3.97 g/cm³", "{\"group\": \"Pa-3\", \"cell\": {\"a\": 12.148}, \"sites\": [[\"Si\", \"8c\", 0.1295, 0.1295, 0.1295], [\"I\", \"8c\", 0.2455, 0.2455, 0.2455], [\"I\", \"24d\", 0.0075, 0.246, 0.0196]]}", "Neighbours: Si has 4 I (1 at 2.44 and 3 at 2.45 Å) [SiI₄ tetrahedron]. I1 has 1 Si at 2.44 Å. I2 has 1 Si at 2.45 Å.", "The strongest bonds, judged by their lengths, form separate SiI₄ groups, and the shortest contact between those is I–I at 4.28 Å.", "PET-MAD | r²SCAN | Pa-3 | 44.82 | −0.433 | −90 | −2", "PET-OMat | PBE | Pa-3 | 56.90 | −0.380 | −83 | −1", "MACE-MPA-0 | PBE | Pa-3 | 54.64 | −0.371 | −70 | 11", "Each potential's energies are on its own scale. It relaxed the elements too, and the listed phases that were likeliest to compete: 3 compounds of other formulas and 2 other structures of this formula. In PET-MAD the energy above these competing phases is −90 meV per atom, which is the height above the mixture. The crystal lies within 5 meV per atom of the lowest other listed structure in that potential, which counts as a tie.", "PET-OMATPES gave no structure, since the crystal's parts lie further apart than it can feel. Given the above, the following numbers count as no result, and can be far off. PET-OMATPES, which ended with a gap too wide for it to feel across, gave a volume of 47.05 Å³ per atom, a formation energy of −0.420 eV per atom, a height of −76 meV per atom above the lowest mixture and a height of 1 meV per atom above the formula's lowest other listed structure.", "In PET-MAD and PET-OMATPES, the lowest mixture is 80% SiI₃ (structure by analogy, space group C2/m) and 20% elemental I (space group Cmce), by atoms. In PET-OMat and MACE-MPA-0, it is 80% SiI₃ (from the Materials Project, space group R-3) and 20% elemental I (space group Cmce), by atoms. In PET-MAD, PET-OMat and PET-OMATPES, the formula's lowest other listed structure is SiI₄ (structure by analogy, space group P2_1/c). In MACE-MPA-0, it is SiI₄ (structure by analogy, space group P-43m).", "In PET-OMat and MACE-MPA-0, which learned PBE, the volume is at least 21% larger than in PET-MAD, which learned r²SCAN, where about 2% is usual. This crystal's bonds form no network in three dimensions. If its parts are held together only weakly, the volume can be far off, since the energy then changes little with the gaps between them and no potential has dispersion.", "Relaxing the crystal took 14 steps in PET-MAD, 29 steps in PET-OMat and 27 steps in MACE-MPA-0."]}, "run_times": {"this_calculation": ["The learned potentials MACE-MPA-0, PET-MAD, PET-OMat and PET-OMATPES, relaxation in each, 10 runs: from 22 s (2 atoms) to 38 s (40 atoms) on 4 vCPUs, summing to 4.8 min."]}}